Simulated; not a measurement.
{"formula": "C5H5N5O5", "space_group": "C2/c", "property": "Bader charges", "method": {"name": "r²SCAN+rVV10, with Bader's analysis of the density", "program": "our DFT code", "known_error": "In our tests on over 100 crystals, our DFT code's and VASP's mean charges of an element differed by 0.01 e in the median, and by about 0.3 e at most, in perchlorates, where our DFT code's match a calculation with all the electrons."}, "notes": ["Sites are numbered by element in the order of the structure's list, and are given only where an element's atoms differ by 0.05 e or more.", "A Bader charge is not an oxidation state: in a salt it's usually smaller, and in an alloy it also counts how the atoms share the space.", "Our own script averages the atoms' charges, and gives any maximum of the density on a bond between two like atoms of a non-metal or metalloid to those atoms."], "caution": "The crystal's structure or ground state is in some doubt; see the notes after the results.", "structure": {"cell": {"a": 14.058, "b": 7.253, "c": 7.407, "beta": 109.36}, "sites": [["C", "4e", 0, 0.1677, 0.25], ["C", "8f", 0.0726, 0.2633, 0.391], ["C", "8f", 0.0757, 0.4593, 0.3887], ["H", "4e", 0, 0.0186, 0.25], ["H", "8f", 0.1307, 0.2921, 0.9787], ["H", "8f", 0.2005, 0.4787, 0.1145], ["O", "4e", 0, 0.7289, 0.25], ["O", "8f", 0.136, 0.0068, 0.0429], ["O", "8f", 0.2105, 0.2476, 0.6635], ["N", "4e", 0, 0.5484, 0.25], ["N", "8f", 0.1418, 0.4291, 0.0059], ["N", "8f", 0.1435, 0.1619, 0.5399]], "relaxed_in": "r²SCAN+rVV10", "starting_structure": "a measured one from the Crystallography Open Database"}, "values": {"mean_charges_e": {"C": 0.62, "H": 0.46, "O": -0.54, "N": -0.53}, "charges_of_unlike_sites_e": {"C1": 0.08, "C2": 0.38, "C3": 1.12, "H1": 0.22, "H2": 0.52, "H3": 0.52, "O1": -0.64, "O2": -0.51, "O3": -0.53, "N1": -0.71, "N2": -1.29, "N3": 0.31}, "mean_basin_volumes_Å3": {"C": 7.6, "H": 2.9, "O": 14.8, "N": 10.3}}, "ground_state": {"method": "r²SCAN+rVV10", "program": "our DFT code", "energy_above_hull_meV_per_atom": 517, "magnetic_order": "none"}, "notes_on_the_results": {"notes": ["The remaining notes are on the crystal's structure and ground state.", "Its volume ends 6% smaller than in the measured structure from which it began. The calculation leaves out thermal and zero-point expansion.", "The crystal lies 517 meV per atom above another structure of this formula, a measured one (COD 4002212) in space group C2/c too, made of separate C₃H₃O₃N₃ molecules.", "In our tests on crystals of molecules, so narrow a gap in r²SCAN+rVV10 was typically 25 to 40% narrower than HSE06's, which may itself be too narrow."]}, "run_times": {"this_property": ["Our DFT code, r²SCAN+rVV10 single point with Bader charges (40 atoms, 120 k-points): 23 s on 16 vCPUs (Intel Xeon)."]}}